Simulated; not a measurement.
{"formula": "Mg3CuGa12", "space_group": "P4/mmm", "property": "orbital make-up of the electronic states", "method": {"name": "r²SCAN, with Löwdin's projections of the states", "program": "our DFT code", "known_error": "In our tests on 61 crystals, our DFT code and VASP agreed within 0.05 eV on a centre and 1 point on a share nine times in ten, but another choice of orbitals often changes a share by 10 to 60% of itself, and typically moves a centre by 0.1 eV, or by 0.3 for an early metal's d and 0.7 for a metal's p."}, "notes": ["Our DFT code projects the states on free atoms' orbitals, made orthogonal by Löwdin's method, and our own script averages over energy, so counts and shares are approximate.", "A shell's centre is the mean energy of the middle 80% of its filled states, over all its element's atoms, and its marks are the means around their 10% and 90% points. Its count includes its share of the bonds, so a formally empty shell has one too.", "Energies are from the Fermi level, and states are counted down to −12 eV, or −17 for Ga 4s and Ga 4p. A shell may have gaps between its marks, so its centre is a mean and needn't be a level. Weight in a distant band can pull a mark far out, and the centre too.", "Densities of states are of both spins, and are converged to about 5%, except beside narrow peaks and in dips. Those at the Fermi level are averaged over about 0.1 eV, so beside a steep edge they take in its tail.", "The rest of the states lies in shells that aren't named, such as most elements' outer s, or in no orbital, as between the atoms. Most metals' empty p shells aren't projected on, so their neighbours' counts and shares take in part of that weight."], "structure": {"cell": {"a": 4.093, "c": 16.462}, "sites": [["Mg", "1a", 0, 0, 0], ["Mg", "2g", 0, 0, 0.2571], ["Cu", "1b", 0, 0, 0.5], ["Ga", "1c", 0.5, 0.5, 0], ["Ga", "1d", 0.5, 0.5, 0.5], ["Ga", "2h", 0.5, 0.5, 0.2539], ["Ga", "4i", 0, 0.5, 0.1282], ["Ga", "4i", 0, 0.5, 0.3865]], "relaxed_in": "r²SCAN", "starting_structure": "a calculated one from the Alexandria database"}, "values": {"filled_shells": {"Cu 3d": {"electrons_per_atom": 9.7, "centre_eV": -3.25, "lower_mark_eV": -4.3, "upper_mark_eV": -2.3}, "Ga 4s": {"electrons_per_atom": 1.3, "centre_eV": -5.68, "lower_mark_eV": -10.1, "upper_mark_eV": -1.1}, "Ga 4p": {"electrons_per_atom": 2.2, "centre_eV": -4.1, "lower_mark_eV": -8.9, "upper_mark_eV": -0.8}}, "states_at_the_fermi_level_per_eV_per_atom": 0.35, "mean_states_per_eV_per_atom_in_ranges_from_the_fermi_level": {"−1.5 to 0 eV": 0.34, "−0.3 to 0 eV": 0.35, "0 to 0.3 eV": 0.3, "0 to 1.5 eV": 0.35}, "shares_at_the_fermi_level_percent": {"Ga 4p": 60, "Ga 4s": 27, "Cu 3d": 2, "the rest": 11}, "states_at_the_fermi_level_per_eV_per_atom_of_its_element": {"Cu 3d": 0.12, "Ga 4s": 0.13, "Ga 4p": 0.28}}, "ground_state": {"method": "r²SCAN", "program": "our DFT code", "energy_above_hull_meV_per_atom": 110, "magnetic_order": "none"}, "notes_on_the_results": {"notes": ["Within 1.5 eV of the Fermi level the density of states, per eV and atom and averaged over about 0.1 eV, is highest (0.39) at +0.75 eV. Within 1.5 eV of the Fermi level it is lowest (0.28) at +0.25 eV."]}, "run_times": {"this_property": ["Our DFT code, r²SCAN single point with density of states (16 atoms, 243 k-points, 1,024-point k-mesh for the density of states): 36 s on 16 vCPUs (Intel Xeon)."]}}